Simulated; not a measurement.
{"property": "formation energy and charge levels of a defect in a 2D semiconductor or insulator", "host": "monolayer MoTe₂ (2H)", "formula": "MoTe2", "defect": "Na on a site of Mo", "symbol": "Na_Mo", "series": ["Atoms on a site of Mo, in monolayer MoTe₂, with what is put in changing", "Monolayers with Na on the site of a cation, with the host changing"], "method": "Plane-wave PAW DFT in our DFT code, on a free-standing monolayer that repeats only in its plane, with no symmetry and no vibrations. r²SCAN+rVV10 made 74 rough relaxations in a cell of 36 sites at one k-point, from different sites, remade bonds, random moves and net spins, and from the lowest neutral shapes among 120 relaxations in a learned potential. The search had no starts from the learned potential PET-MAD. In 3,051 other cases its starts gave a neutral form over 0.1 eV (4% of a typical gap) below the other first starts' in 1.0%, and such a form of another defect in 2.4%. That test covered only neutral states. r²SCAN+rVV10 relaxed the lowest few at each charge in the main cell of 108 sites at Γ, and HSE06, which has no dispersion here, relaxed the lowest few of those, and each charge's shape at the next. r²SCAN+rVV10 also tried HSE06's lowest. rev-vdW-DF2 relaxed only r²SCAN+rVV10's lowest, or failing that HSE06's. Each of these three functionals has its own lattice, which is held. Forces were brought under 0.025 eV/Å. The charges from −2 to +2 were tried. The screened hybrid is a single point on HSE06's structure. It is r²SCAN with a share of exact exchange that follows the sheet's calculated screening, from 5% at short range to 100% at long range. Spin–orbit coupling is only in the values that name it, which are single points with any moment along the normal. Each listed charge's lowest state in the main cell was tested by our DFT code's search for lower electronic states. A charged cell is corrected to a lone defect by our own form of the dielectric-slab correction (after Komsa and others, Phys. Rev. X 4, 031044), with r²SCAN+rVV10's static polarisabilities and the far atoms' potentials.", "lab_check_and_known_error": "This kind missed its lab check for levels, sites and ionisation energies, and passed it for the type of doping. The levels were measured by tunnelling in Mo and W dichalcogenides on substrates, while these sheets are free, and are themselves uncertain by 0.1 to 0.35 eV. With spin–orbit shifts added, HSE06's one-electron levels missed 21 measured depths by 0.30 eV on average (14% of the gap, against a mark of 10%), mostly by being shallower, and ordered 87% of clearly different pairs rightly. Its charge transition levels missed 12 by 0.29 eV (15%), the screened hybrid's by 0.27 (14%), and both ordered only 55% rightly. HSE06 had the measured type of doping in 24 of 26 cases, and the site, shape or spin in 10 of 14, some of them measured on thicker crystals, and two hosts' ionisation energies missed by 3% on average. Before doubtful measurements were set aside those were 25 of 29, 10 of 15 and, for three hosts, 6%. No formation energy was checked against a measurement. In r²SCAN+rVV10, and mostly in Mo and W dichalcogenides, a cell about twice as large moved formation energies and levels by 0.02 eV on average (under 1% of the mean energy or gap), though a shallow carrier's can move by 0.2. In that functional VASP repeated 49 formation energies to 0.02 eV on average (0.7% of their mean size), and 99 levels to under 0.01 eV (0.3% of the gap). In 59 cases from across this kind, a search with three times the starts found an HSE06 state that was over 0.1 eV lower (4% of a typical gap) at 10 of 195 charges, by up to 0.85 eV, though at none in a Mo or W dichalcogenide.", "definitions": "A defect counts as named while its guests stay near their sites and no other atom leaves its own by most of a bond. Other defects of the same atoms, such as swaps, weren't searched in full. Charge transition levels are thermodynamic, between the lowest shapes and spins found at each charge, and include the weakly screened energy of charging a sheet in vacuum. Of the band gaps, only the screened hybrid's and G₀W₀'s have that energy too, so a level just beyond another method's edge (a negative depth) can be inside a free sheet's gap. The screened hybrid's depths can be a few tenths of an eV too large, as its gap is mostly wider than G₀W₀'s and lacks spin–orbit coupling. A substrate or a dielectric would narrow the gap, and make donors and acceptors shallower. A carrier spreads over the cell if its mean weight on the outer half of the atoms is over 60% of that on all. A charge that is only such a carrier isn't counted, and a method that doesn't hold a charge has no value for its levels. A defect that is positive at mid-gap acts as a donor, and one that is negative as an acceptor, while a neutral one may still be a deep trap. There two charges are given where a level lies within 0.1 eV, and a neutral defect's spread carrier counts as given up. The screening length is 2π times the in-plane polarisability. One-electron levels are Kohn–Sham eigenvalues above that method's valence band, aligned by the far atoms with no charge correction. They're among the ten bands on either side of the last filled one, less those that spread over the cell. Without spin or spin–orbit coupling each holds two electrons. HSE06's solid reservoirs have r²SCAN+rVV10's cells, which are scaled to its own minimum unless they hold layers, chains or molecules. In a limit that is rich in one of the host's elements, the monolayer sets the other's, and no further compound is considered. A method in which the monolayer is unstable against its elements has no such limits. Heights count from the bent sheet, and nearest atoms are in Å from the defect's middle, with z along the normal. Moments are Hirshfeld's. A small v is a vacancy.", "notes": ["Na_Mo(+1) is counted, in r²SCAN+rVV10 and the runs that start from it, with a net spin of 2 μB.", "Na_Mo(+1) has another spin within 0.05 eV in HSE06, so its spin is undecided.", "Na_Mo(+1) has its Na 0.18 Å from the site in r²SCAN+rVV10, from which rev-vdW-DF2 starts, against HSE06's 0.03.", "Na_Mo(0) is counted, in r²SCAN+rVV10 and the runs that start from it, with a net spin of 1 μB.", "Na_Mo(0) has another spin within 0.05 eV in HSE06, so its spin is undecided.", "Na_Mo(0) has its Na 0.22 Å from the site in r²SCAN+rVV10, from which rev-vdW-DF2 starts, against HSE06's 0.00.", "Na_Mo(-1) has another spin within 0.05 eV in HSE06, so its spin is undecided.", "In HSE06 the level to the charge +2 lies well inside the valence band, and isn't listed.", "In HSE06 the charge +1 is stable over less than 0.15 eV, which is within the method's error."], "host_values": {"lattice_constants_Å": {"HSE06": [3.512], "r²SCAN+rVV10": [3.54], "rev-vdW-DF2": [3.538]}, "bonds_in_HSE06_Å": {"Mo–Te": [2.7]}, "band_gap_eV": {"HSE06": 1.57, "screened hybrid": 1.9, "r²SCAN+rVV10": 1.17, "rev-vdW-DF2": 1.11, "r²SCAN+rVV10 with spin–orbit coupling": 1.04, "G₀W₀ from r²SCAN, on HSE06's structure": 1.67}, "valence_band_from_the_vacuum_eV": {"HSE06": -5.22, "screened hybrid": -5.4, "r²SCAN+rVV10": -5.08, "rev-vdW-DF2": -5.08, "r²SCAN+rVV10 with spin–orbit coupling": -4.95}, "static_screening_length_in_r²SCAN+rVV10_Å": 67.6, "carriers_trapped_by_the_perfect_sheet": {"about": "In the same cells and methods, the sheet with no defect was searched for a pair of holes or of electrons that traps itself, from joined atoms and broken bonds, and in HSE06 for a single carrier, from a few distortions. A positive depth means that they are lower trapped than in the band, and a negative one that the state is metastable. No barrier to trapping was calculated, and none of this was checked against a measurement.", "states": [{"carriers": "an electron", "structure_in_HSE06": "No bond is made or broken. The largest moment is 0.78 μB, on Mo.", "transition": "(0/-1)", "below_the_conduction_band_eV": {"HSE06": -0.06, "screened hybrid": 0.02}}, {"carriers": "two electrons", "structure_in_HSE06": "No bond is made or broken. The largest moment is 0.80 μB, on Mo.", "transition": "(0/-2)", "below_the_conduction_band_eV": {"HSE06": -0.33, "screened hybrid": -0.24}}]}, "formation_energy_eV_per_formula_unit": {"HSE06": -1.0, "r²SCAN+rVV10": -0.66, "rev-vdW-DF2": -0.53}}, "formation_energy_when_neutral_eV": {"caution": "Some of these results are doubtful; see the notes after them.", "from bcc Na and bcc Mo": {"HSE06": 3.65, "r²SCAN+rVV10": 3.1, "rev-vdW-DF2": 3.24}, "on the two limits": "They are lower bounds, since a guest's own compounds with the host's elements may form first, which can raise them by several eV.", "Mo-rich, with Na from bcc Na": {"HSE06": 3.65, "r²SCAN+rVV10": 3.1, "rev-vdW-DF2": 3.24}, "Te-rich, with Na from bcc Na": {"HSE06": 2.65, "r²SCAN+rVV10": 2.43, "rev-vdW-DF2": 2.71}, "notes_on_the_results": {"caution": ["At the charge 0, r²SCAN+rVV10 has another shape or spin than HSE06, and rev-vdW-DF2 starts from that."]}}, "charge_with_the_Fermi_level_at_mid_gap": {"HSE06": "0 or -1", "screened hybrid": "0 or -1", "r²SCAN+rVV10": "0 or -1", "rev-vdW-DF2": "0 or -1"}, "charges_stable_within_the_gap": {"HSE06": [1, 0, -1, -2], "screened hybrid": [1, 0, -1, -2]}, "charge_transition_levels": [{"transition": "(+1/0)", "from_the_vacuum_eV": {"HSE06": -5.2, "screened hybrid": -5.17, "r²SCAN+rVV10": -5.2, "rev-vdW-DF2": -5.12, "r²SCAN+rVV10 with spin–orbit coupling": -5.16}, "above_the_valence_band_eV": {"HSE06": 0.02, "screened hybrid": 0.22, "r²SCAN+rVV10": -0.12, "rev-vdW-DF2": -0.04, "r²SCAN+rVV10 with spin–orbit coupling": -0.21}, "below_the_conduction_band_eV": {"HSE06": 1.55, "screened hybrid": 1.68, "r²SCAN+rVV10": 1.3, "rev-vdW-DF2": 1.15, "r²SCAN+rVV10 with spin–orbit coupling": 1.25}, "notes_on_the_results": {"caution": ["At the charge +1, r²SCAN+rVV10 has another shape or spin than HSE06, and rev-vdW-DF2 starts from that. At the charge 0, r²SCAN+rVV10 has another shape or spin than HSE06, and rev-vdW-DF2 starts from that."]}}, {"transition": "(0/-1)", "caution": "Some of these results are doubtful; see the notes after them.", "from_the_vacuum_eV": {"HSE06": -4.5, "screened hybrid": -4.48, "r²SCAN+rVV10": -4.52, "rev-vdW-DF2": -4.5, "r²SCAN+rVV10 with spin–orbit coupling": -4.49}, "above_the_valence_band_eV": {"HSE06": 0.71, "screened hybrid": 0.92, "r²SCAN+rVV10": 0.56, "rev-vdW-DF2": 0.58, "r²SCAN+rVV10 with spin–orbit coupling": 0.45}, "below_the_conduction_band_eV": {"HSE06": 0.86, "screened hybrid": 0.99, "r²SCAN+rVV10": 0.62, "rev-vdW-DF2": 0.53, "r²SCAN+rVV10 with spin–orbit coupling": 0.59}, "notes_on_the_results": {"caution": ["At the charge 0, r²SCAN+rVV10 has another shape or spin than HSE06, and rev-vdW-DF2 starts from that."]}}, {"transition": "(-1/-2)", "from_the_vacuum_eV": {"HSE06": -3.83, "screened hybrid": -3.81, "r²SCAN+rVV10": -3.84, "rev-vdW-DF2": -3.85, "r²SCAN+rVV10 with spin–orbit coupling": -3.83}, "above_the_valence_band_eV": {"HSE06": 1.38, "screened hybrid": 1.58, "r²SCAN+rVV10": 1.24, "rev-vdW-DF2": 1.23, "r²SCAN+rVV10 with spin–orbit coupling": 1.12}, "below_the_conduction_band_eV": {"HSE06": 0.18, "screened hybrid": 0.32, "r²SCAN+rVV10": -0.06, "rev-vdW-DF2": -0.12, "r²SCAN+rVV10 with spin–orbit coupling": -0.08}}], "agreement_of_the_methods": "HSE06, r²SCAN+rVV10 and rev-vdW-DF2 agree on the sign of the formation energy from the elements, and span 0.55 eV, or 15% of the largest. HSE06, screened hybrid, r²SCAN+rVV10 and rev-vdW-DF2 agree on its charge at mid-gap, though a level lies close to there. From the vacuum, the 4 functionals' (+1/0) levels span 0.08 eV, or 5% of HSE06's gap. From the vacuum, the 4 functionals' (0/-1) levels span 0.04 eV, or 3% of HSE06's gap. From the vacuum, the 4 functionals' (-1/-2) levels span 0.04 eV, or 3% of HSE06's gap.", "states": [{"charge": 1, "method": "HSE06", "net_spin_μB": 4, "structure": "One Na lies on a site of Mo, with 6 Te at 2.90 Å and 6 Mo at 3.65 (×4) and 3.69 (×2) Å.", "largest_moments_μB": ["Mo 0.59", "Mo 0.59", "Mo 0.49", "Mo 0.49", "Te 0.32", "Te 0.32", "Te 0.30"], "Bader_charges_e": ["Na +0.78"], "one_electron_levels_in_the_gap_eV": {"HSE06": ["0.68: up, empty, 69% on Mo, 29% on Te", "1.18: up, empty, 75% on Mo, 25% on Te", "1.57: up, empty, 60% on Mo, 40% on Te", "0.49: down, empty, 79% on Te, 17% on Mo", "0.58: down, empty, 80% on Te, 16% on Mo", "0.65: down, empty, 59% on Mo, 39% on Te", "0.88: down, empty, 71% on Mo, 27% on Te", "1.18: down, empty, 66% on Mo, 32% on Te"], "r²SCAN+rVV10 with spin–orbit coupling": ["0.14: empty", "0.18: empty", "0.23: empty", "0.29 (×2): empty", "0.53: empty", "0.90: empty", "1.01: empty"]}, "charge_correction_eV": 0.63, "nearest_atoms": ["Na 0.00 0.00 0.00", "Te 1.93 -1.11 1.84", "Te 1.93 -1.11 -1.84", "Te 0.05 2.25 -1.82", "Te 0.05 2.25 1.82", "Te -1.93 -1.17 1.82", "Te -1.93 -1.17 -1.82", "Mo 1.86 -3.14 0.00", "Mo 3.65 -0.04 0.00", "Mo -1.70 3.22 0.00", "Mo -3.64 -0.14 0.00", "Mo 1.85 3.19 0.00", "Mo -1.84 -3.20 0.00"], "next_states_found": [{"higher_by_eV": {"HSE06": 0.03}, "net_spin_μB": 2, "structure": "One Na lies 0.09 Å sideways from a site of Mo, with 6 Te at 2.89 Å and 6 Mo at 3.61 (×2), 3.64 (×2) and 3.71 (×2) Å. Its moments are opposed (a broken-symmetry state), so this isn't a true gap between multiplets."}, {"higher_by_eV": {"HSE06": 0.06}, "net_spin_μB": 2, "structure": "One Na lies 0.18 Å sideways from a site of Mo, with 6 Te at 2.89 (×2) and 2.93 (×4) Å and 6 Mo at 3.54 (×2), 3.59 (×2) and 3.84 (×2) Å."}]}, {"charge": 0, "method": "HSE06", "net_spin_μB": 5, "structure": "One Na lies on a site of Mo, with 6 Te at 2.89 Å and 6 Mo at 3.65 Å.", "largest_moments_μB": ["Mo 0.53", "Mo 0.52", "Mo 0.52", "Mo 0.52", "Mo 0.52", "Mo 0.52", "Te 0.30"], "Bader_charges_e": ["Na +0.78"], "one_electron_levels_in_the_gap_eV": {"HSE06": ["1.08: up, empty, 75% on Mo, 25% on Te", "1.55 (×2): up, empty, 58% on Mo, 41% on Te", "0.61 (×2): down, empty, 80% on Te, 17% on Mo", "1.11 (×2): down, empty, 67% on Mo, 31% on Te", "1.28: down, empty, 66% on Mo, 32% on Te"], "r²SCAN+rVV10 with spin–orbit coupling": ["0.35 (×3): empty", "0.56: empty", "0.62: empty", "0.93: empty", "1.02: empty"]}, "nearest_atoms": ["Na 0.00 0.00 0.00", "Te 1.93 -1.12 -1.83", "Te -1.93 -1.12 1.83", "Te -1.93 -1.11 -1.83", "Te 0.00 2.23 1.83", "Te 0.00 2.23 -1.83", "Te 1.93 -1.12 1.83", "Mo 3.65 -0.06 0.00", "Mo 1.88 -3.13 0.00", "Mo 1.77 3.20 0.00", "Mo -1.88 -3.13 0.00", "Mo -3.65 -0.06 0.00", "Mo -1.78 3.20 0.00"], "next_states_found": [{"higher_by_eV": {"HSE06": 0.01}, "net_spin_μB": 1, "structure": "One Na lies 0.24 Å sideways from a site of Mo, with 6 Te at 2.87 (×2) and 2.92 (×4) Å and 4 Mo at 3.48 (×2), 3.55 and 3.58 Å. Its moments are opposed (a broken-symmetry state), so this isn't a true gap between multiplets."}, {"higher_by_eV": {"HSE06": 0.06}, "net_spin_μB": 3, "structure": "One Na lies 0.18 Å sideways from a site of Mo, with 6 Te at 2.88 (×2), 2.90 (×2) and 2.93 (×2) Å and 6 Mo at 3.46, 3.48, 3.67, 3.74 (×2) and 3.80 Å."}]}, {"charge": -1, "method": "HSE06", "net_spin_μB": 4, "structure": "One Na lies 0.19 Å sideways from a site of Mo, with 6 Te at 2.88 (×4) and 2.94 (×2) Å and 5 Mo at 3.46 (×2), 3.69 (×2) and 3.83 Å.", "largest_moments_μB": ["Mo 0.62", "Mo 0.62", "Mo 0.53", "Mo 0.51", "Mo 0.46", "Mo 0.45", "Te 0.33"], "Bader_charges_e": ["Na +0.79"], "one_electron_levels_in_the_gap_eV": {"HSE06": ["0.04 (×2): up, filled, 57% on Te, 40% on Mo", "0.09: up, filled, 67% on Mo, 32% on Te", "0.13 (×2): up, filled, 55% on Te, 43% on Mo", "1.09: up, empty, 75% on Mo, 25% on Te", "0.30: down, filled, 78% on Te, 18% on Mo", "0.78: down, empty, 81% on Te, 15% on Mo", "1.21 (×2): down, empty, 68% on Mo, 31% on Te", "1.37: down, empty, 67% on Mo, 31% on Te"], "r²SCAN+rVV10 with spin–orbit coupling": ["0.05 (×2): filled", "0.11: filled", "0.16: filled", "0.36: empty", "0.67: empty", "0.71: empty", "0.74: empty", "0.82: empty"]}, "charge_correction_eV": 0.67, "nearest_atoms": ["Na 0.00 0.00 0.00", "Te 0.01 2.35 1.77", "Te 0.01 2.35 -1.77", "Te -1.99 -0.91 1.88", "Te -1.99 -0.91 -1.88", "Te 2.00 -0.90 1.87", "Te 2.00 -0.90 -1.87", "Mo -1.89 -2.90 0.00", "Mo 1.90 -2.90 0.00", "Mo -1.77 3.39 0.00", "Mo 1.79 3.40 0.00", "Mo -3.67 0.12 0.00", "Mo 3.69 0.12 0.00", "Te 0.01 -3.79 -1.74", "Te 0.01 -3.79 1.74"], "next_states_found": [{"higher_by_eV": {"HSE06": 0.02}, "net_spin_μB": 2, "structure": "One Na lies 0.17 Å sideways from a site of Mo, with 6 Te at 2.87 (×2) and 2.92 (×4) Å and 4 Mo at 3.51, 3.53, 3.60 and 3.62 Å."}, {"higher_by_eV": {"HSE06": 0.24}, "net_spin_μB": 6, "structure": "One Na lies on a site of Mo, with 6 Te at 2.89 Å and 6 Mo at 3.71 (×4) and 3.72 (×2) Å."}]}, {"charge": -2, "method": "HSE06", "net_spin_μB": 3, "structure": "One Na lies on a site of Mo, with 6 Te at 2.92 Å and 6 Mo at 3.65 Å.", "largest_moments_μB": ["Mo 0.56", "Mo 0.56", "Mo 0.55", "Mo 0.54", "Mo 0.54", "Mo 0.54", "Mo -0.13"], "Bader_charges_e": ["Na +0.80"], "one_electron_levels_in_the_gap_eV": {"HSE06": ["0.21 (×3): up, filled, 61% on Mo, 37% on Te", "0.37 (×2): up, filled, 79% on Te, 17% on Mo", "1.10: up, empty, 74% on Mo, 25% on Te", "0.42 (×2): down, filled, 79% on Te, 17% on Mo", "1.30 (×2): down, empty, 68% on Mo, 31% on Te", "1.46: down, empty, 68% on Mo, 30% on Te"], "r²SCAN+rVV10 with spin–orbit coupling": ["0.12: filled", "0.18 (×2): filled", "0.25 (×2): filled", "0.30 (×2): filled", "0.78 (×3): empty", "0.91: empty"]}, "charge_correction_eV": 2.67, "nearest_atoms": ["Na 0.00 0.00 -0.01", "Te 1.94 -1.12 1.86", "Te -1.94 -1.12 1.86", "Te -1.94 -1.13 -1.87", "Te 0.00 2.24 1.86", "Te 0.00 2.25 -1.87", "Te 1.95 -1.13 -1.87", "Mo -1.75 3.21 0.00", "Mo 3.65 -0.08 0.00", "Mo 1.76 3.20 0.00", "Mo -3.65 -0.09 0.00", "Mo -1.90 -3.12 0.00", "Mo 1.91 -3.12 0.00"], "next_states_found": [{"higher_by_eV": {"HSE06": 0.06}, "net_spin_μB": 1, "structure": "One Na lies on a site of Mo, with 6 Te at 2.93 Å and 6 Mo at 3.65 (×2), 3.66 (×2) and 3.68 (×2) Å. Its moments are opposed (a broken-symmetry state), so this isn't a true gap between multiplets."}, {"higher_by_eV": {"HSE06": 0.11}, "net_spin_μB": 5, "structure": "One Na lies 0.24 Å sideways from a site of Mo, with 6 Te at 2.87 (×4) and 2.96 (×2) Å and 4 Mo at 3.48 (×2) and 3.74 (×2) Å."}]}], "run_times": ["r²SCAN+rVV10 single point in our DFT code (36 atoms): 14 s on 4 vCPUs (AMD EPYC).", "r²SCAN+rVV10 rough relaxations of the search, up to eight in turn, in our DFT code, 24 runs (36 atoms): 52 to 3,229 s each on 4 vCPUs (AMD EPYC 9755).", "relaxations with a learned potential, and not DFT (36 atoms): 4 s on one shared H100.", "r²SCAN+rVV10 single point in our DFT code, 7 runs (108 atoms): 43 to 360 s each on 16 vCPUs (AMD EPYC, AMD EPYC 9755, Intel Xeon 6975P-C).", "r²SCAN+rVV10 relaxation in our DFT code, 17 runs (108 atoms): 223 to 763 s each on 16 vCPUs (AMD EPYC 9755, Intel Xeon Platinum 8488C).", "HSE06 single point in our DFT code (108 atoms): 14 s on one H100.", "HSE06 relaxation in our DFT code, 26 runs (108 atoms): 14 to 44 s each on one H100.", "HSE06 search for a lower electronic state in our DFT code, 6 runs (108 atoms): 54 to 60 s each on one H100.", "r²SCAN+rVV10 search for a lower electronic state in our DFT code, 8 runs (108 atoms): 507 to 3,772 s each on 16 vCPUs (AMD EPYC 9755, Intel Xeon 6975P-C).", "screened hybrid single point in our DFT code (108 atoms): 31 s on one H200.", "screened hybrid single point with a search for a lower electronic state in our DFT code, 5 runs (108 atoms): 127 to 178 s each on one H100.", "rev-vdW-DF2 single point in our DFT code (108 atoms): 26 s on 16 vCPUs (AMD EPYC).", "rev-vdW-DF2 relaxation with a search for a lower electronic state in our DFT code, 5 runs (108 atoms): 336 to 501 s each on 16 vCPUs (AMD EPYC 9755).", "r²SCAN+rVV10 spin–orbit single point in our DFT code (108 atoms): 15 s on one H200.", "r²SCAN+rVV10 spin–orbit single point with a search for a lower electronic state in our DFT code, 5 runs (108 atoms): 54 to 78 s each on one H100."]}